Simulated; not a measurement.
{"formula": "CaPt5Ga2", "space_group": "Immm", "property": "Bader charges", "method": {"name": "r²SCAN, with Bader's analysis of the density", "program": "our DFT code", "known_error": "In our tests on over 100 crystals, our DFT code's and VASP's mean charges of an element differed by 0.01 e in the median, and by about 0.3 e at most, in perchlorates, where our DFT code's match a calculation with all the electrons."}, "notes": ["Sites are numbered by element in the order of the structure's list, and are given only where an element's atoms differ by 0.05 e or more.", "A Bader charge is not an oxidation state: in a salt it's usually smaller, and in an alloy it also counts how the atoms share the space.", "Our own script averages the atoms' charges, and gives any maximum of the density on a bond between two like atoms of a non-metal or metalloid to those atoms.", "Electrons between the atoms, as in an electride, count as an atom's unless the density has a maximum there.", "The values leave out spin–orbit coupling."], "values": {"mean_charges_e": {"Ca": 1.48, "Pt": -0.59, "Ga": 0.74}, "charges_of_unlike_sites_e": {"Pt1": -0.4, "Pt2": -0.64}, "mean_basin_volumes_Å3": {"Ca": 13.4, "Pt": 20.3, "Ga": 11.7}}, "structure": {"cell": {"a": 3.87, "b": 7.168, "c": 9.957}, "sites": [["Ca", "2a", 0, 0, 0], ["Pt", "2d", 0.5, 0, 0.5], ["Pt", "8l", 0, 0.1975, 0.3565], ["Ga", "4j", 0.5, 0, 0.252]], "relaxed_in": "r²SCAN", "starting_structure": "a calculated one from the Alexandria database"}, "ground_state": {"method": "r²SCAN", "program": "our DFT code", "energy_above_hull_meV_per_atom": 37, "magnetic_order": "none"}, "run_times": {"this_property": ["Our DFT code, r²SCAN single point with Bader charges (8 atoms, 640 k-points): 29 s on 4 vCPUs (AMD EPYC)."]}}